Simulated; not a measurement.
{"formula": "SrScMg4", "space_group": "F-43m", "property": "optical response and colour of a metal", "method": {"name": "r²SCAN", "program": "dft", "known_error": "In our tests on 21 metals, its reflectance near 633 nm missed the measured one by 4 percentage points in the median, but by 19 to 28 in copper, TiN and AuAl₂, and in an earlier test by 38 in VN."}, "notes": ["The spectrum is that of independent particles, without local fields or spin–orbit coupling. The free electrons' damping isn't calculated, but taken as 0.1 eV. The transitions between bands are smeared by 0.1 eV, and their lifetimes, which would smooth peaks and dips, are left out.", "A reflectance is a flat surface's at normal incidence, and the colour is that of its mirror reflection in daylight. They and ε are means over polarisations. The film is free-standing and has that mean ε, and the sunlight is AM1.5G. The sphere is far smaller than the wavelength, and a value for a range is a mean over photon energy. The dip is the lowest clear local minimum from 390 to 750 nm, and its place is only rough.", "The lowest plasmon is taken as the first energy at which ε₁ rises through zero with an ε₂ under 2, or under 5 if that zero is sharp. The strongest peak of energy loss can lie far higher. Over 8 eV ε₁ often grazes zero, so the plasmon can be many eV wide, and another zero could have counted. Its energy hasn't been tested against measurement."], "values": {"unscreened_plasma_energy_of_free_electrons_eV": 3.64, "lowest_plasmon_eV": 10.33, "interband_onset_eV": null, "reflectance_percent": {"450 nm": 59, "550 nm": 47, "633 nm": 36, "650 nm": 38}, "permittivity_at_633_nm": {"ε1": 0.94, "ε2": 7.9}, "dip_in_reflectance": {"wavelength_nm": 630, "reflectance_percent": 36}, "interband_ε2": {"0.5 eV": 94, "0.75 eV": 77, "1 eV": 33, "1.25 eV": 13, "1.5 eV": 6.9, "2 eV": 8.6, "3 eV": 14, "5 eV": 1.8}, "colour_CIELAB": {"L*": 74, "a*": -5, "b*": -14, "C*": 15}, "sunlight_absorbed_by_an_opaque_piece_percent": 34, "daylight_through_a_10_nm_film_percent": 31, "absorption_of_a_small_sphere_in_water_um2_per_um3": {"400 to 700 nm": 18, "700 to 1350 nm": 7.6}, "mean_interband_ε2_from_800_to_2500_nm": 42}, "structure": {"cell": {"a": 8.648}, "sites": [["Sr", "4a", 0, 0, 0], ["Sc", "4c", 0.25, 0.25, 0.25], ["Mg", "16e", 0.6238, 0.6238, 0.6238]], "relaxed_in": "r²SCAN", "starting_structure": "a calculated one from the Alexandria database"}, "ground_state": {"method": "r²SCAN", "program": "dft", "energy_above_hull_meV_per_atom": 75, "magnetic_order": "none"}, "notes_on_the_results": {"notes": ["The mean ε₁ first rises through zero at 1.92 eV, but with an ε₂ of 7.5 that is too damped to count as a plasmon. The lowest zero that is sharp, or has little loss, is the plasmon at 10.33 eV.", "Up to 8 eV, the mean ε₂ of the transitions between bands has a local peak of 20 at 2.5 eV. It is already over 1 at 0.3 eV, the lowest energy that is looked at, so no onset is given. A clear window, in which it stays under 1 just above the plasmon, is looked for only where the plasmon lies under 5 eV.", "Between 0.5 and 5 eV, a small sphere of it in water absorbs with its most prominent peak at 1.81 eV, where its cross-section for each volume is 29 μm² per μm³ and ε is −3.3 + 6.7i. By 5 eV that cross-section has risen further, to 287. The sphere's plasmon needs ε₁ near −3.5 and a small ε₂."]}, "run_times": {"this_property": ["r²SCAN single point with independent-particle optics (6 atoms, 7×7×7 k-mesh, 89 bands, k·p interpolation between the k-points): 52 s on 4 vCPUs (Intel Xeon)."]}}